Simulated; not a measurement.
{"formula": "AgCu(BF4)2", "space_group": "P-3m1", "property": "Seebeck coefficient against doping and temperature", "of": {"carriers": "electrons"}, "method": {"name": "Boltzmann equation at a constant relaxation time, on HSE06's bands with spin–orbit coupling, as our own script fitted them to its levels and r²SCAN's", "program": "The DFT code and BoltzTraP2 26.3.1", "known_error": "In our only tests with gaps over 1 eV in r²SCAN, on three oxides and TiCoSb, whose gaps reach 2.2 eV, it fell short of all 14 measured coefficients, typically by a third."}, "notes": ["BoltzTraP2 interpolated the bands from 59 k-points that symmetry leaves distinct, and misses further points near the edges by about 1 meV.", "Each mass is that of one parabolic band with as many electrons and the same conductivity or Seebeck coefficient.", "The values without an axis are for grains of all orientations side by side.", "While one sign of carrier conducts, the coefficient depends on how the relaxation time changes with energy, and not on its length. The second set of values has scattering in proportion to the density of states, which in doped crystals missed measurements by more, nearly always falling short, and sometimes had the wrong sign.", "The highest power factor is sought among the dopings of 10¹⁷ to 10²¹ per cm³ that give the coefficient the carriers' own sign, and leave the Fermi level within 0.5 eV of the gap.", "Doping only moves the Fermi level in the static crystal's bands, which is crude at 10²¹ per cm³. Phonon drag and polarons are left out, and whether the crystal can be so doped or so heated isn't calculated.", "The remaining notes are on the crystal's structure and ground state.", "r²SCAN puts Cu's and Ag's filled d levels too high, so such a compound's gap is typically 1 to 2 eV too narrow, and can close."], "structure": {"cell": {"a": 5.101, "c": 7.027}, "sites": [["Ag", "1a", 0, 0, 0], ["Cu", "1b", 0, 0, 0.5], ["B", "2d", "1/3", "2/3", 0.2135], ["F", "2d", "1/3", "2/3", 0.0163], ["F", "6i", 0.1833, 0.8167, 0.2811]], "relaxed_in": "r²SCAN", "starting_structure": "a calculated one from the Alexandria database"}, "values": {"net_doping_per_cm3": [1e+18, 1e+19, 1e+20, 1e+21], "seebeck_coefficient_microvolt_per_K": {"300 K": [-443, -250, -90, -21], "600 K": [-534, -337, -155, -41], "900 K": [-587, -389, -200, -60]}, "seebeck_coefficient_with_scattering_by_density_of_states_microvolt_per_K": {"300 K": [-394, -205, -62, -9], "600 K": [-485, -290, -116, -19], "900 K": [-538, -341, -156, -29]}, "seebeck_coefficient_by_axis_microvolt_per_K": {"a": {"300 K": [-443, -250, -90, -22], "600 K": [-534, -337, -155, -43], "900 K": [-587, -390, -201, -64]}, "c": {"300 K": [-443, -250, -90, -20], "600 K": [-533, -337, -154, -37], "900 K": [-586, -388, -198, -52]}}, "conductivity_over_relaxation_time_1e18_per_ohm_m_s": {"300 K": [0.041, 0.41, 4.0, 35], "600 K": [0.04, 0.4, 3.9, 34], "900 K": [0.039, 0.39, 3.8, 34]}, "conductivity_over_relaxation_time_by_axis_1e18_per_ohm_m_s": {"a": {"300 K": [0.041, 0.41, 4.0, 35], "600 K": [0.04, 0.4, 4.0, 35], "900 K": [0.04, 0.4, 3.9, 35]}, "c": {"300 K": [0.04, 0.4, 3.9, 33], "600 K": [0.039, 0.39, 3.8, 33], "900 K": [0.038, 0.38, 3.7, 31]}}, "fermi_level_above_the_conduction_band_bottom_eV": {"300 K": [-0.07, 0.0, 0.11, 0.49], "600 K": [-0.19, -0.07, 0.09, 0.49], "900 K": [-0.33, -0.15, 0.06, 0.48]}, "conductivity_mass_in_electron_masses": {"300 K": [0.69, 0.69, 0.71, 0.81], "600 K": [0.7, 0.71, 0.72, 0.82], "900 K": [0.72, 0.72, 0.73, 0.84]}, "seebeck_mass_in_electron_masses": {"300 K": [0.68, 0.68, 0.69, 0.7], "600 K": [0.68, 0.68, 0.69, 0.69], "900 K": [0.69, 0.69, 0.69, 0.68]}, "highest_power_factor_over_relaxation_time_1e10_W_per_m_K2_s": {"300 K": 3.4, "600 K": 9.5, "900 K": 17}, "doping_at_that_power_factor_per_cm3": {"300 K": 5e+19, "600 K": 1e+20, "900 K": 2e+20}, "seebeck_coefficient_at_that_power_factor_microvolt_per_K": {"300 K": -130, "600 K": -132, "900 K": -137}, "gap_of_these_bands_eV": 3.28}, "ground_state": {"method": "r²SCAN", "program": "dft", "energy_above_hull_meV_per_atom": 65, "magnetic_order": "none"}, "notes_on_the_results": {"notes": ["The bands are r²SCAN's, corrected by a fit to HSE06's own levels at 37 k-points. Near the edges the fit misses a point that is left out of it by about 1 meV, on average.", "The bands have a gap of 3.28 eV, against a gap of 1.13 eV in r²SCAN with spin–orbit coupling.", "Within 0.3 eV of their bottom, the conduction bands have minima at Γ (one valley)."]}, "run_times": {"this_property": ["r²SCAN+SOC single point with band energies, 3 runs (12 atoms, 72 k-points): from 7 s (bands at 38 k-points) to 12 s (bands at 58 k-points) on 16 vCPUs (Intel Xeon), summing to 27 s.", "r²SCAN+SOC single point with band energies, 2 runs (12 atoms, 72 k-points): 15 s (bands at 3 k-points) and 16 s (bands at 4 k-points) on 4 vCPUs (Intel Xeon).", "Gaussian-process model of a hybrid's correction to the bands, 3 runs: 1 to 2 s each on 4 vCPUs (Intel Xeon), summing to 4 s.", "HSE06+SOC single point with band energies, 2 runs (12 atoms, 36 k-points, light settings): 62 s (bands at 12 k-points) and 83 s (bands at 18 k-points) on 16 vCPUs (Intel Xeon).", "BoltzTraP2, band interpolation and Boltzmann transport (12 atoms, 6 bands, 59 irreducible k-points): 7 s on 4 vCPUs (Intel Xeon).", "BoltzTraP2, band interpolation and search for valleys (12 atoms, 6 bands, 59 irreducible k-points): 3 s on 4 vCPUs (Intel Xeon).", "Together these used 49 vCPU-minutes."]}}